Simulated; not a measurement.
{"property": "XPS core-level shifts at a defect", "host": "monoclinic ZrO₂", "formula": "ZrO2", "space_group": "P2_1/c", "defect": "Sc on a site of Zr next to Ta on a site of Zr", "symbol": "Sc_Zr–Ta_Zr(0)", "charge": 0, "series": ["Core-level shifts of Sc in monoclinic ZrO₂", "Core-level shifts of Ta in monoclinic ZrO₂", "Core-level shifts of the host's atoms around a guest on a site of Zr next to Ta on a site of Zr in monoclinic ZrO₂"], "method": "Every value is calculated by DFT, and not measured, in the plane-wave PAW program VASP 6.6.1. The cell has 144 sites, on a lattice from r²SCAN in our DFT code, with one mean-value k-point, a cutoff of 410 eV and the PAW files O, Sc_sv, Ta_pv and Zr_sv. The start is the lowest state of this charge in an earlier search of many sites, shapes and spins, in r²SCAN and HSE06. Its relaxation is in the meta-GGA r²SCAN, as a closed shell. That state's bonds, charges and core levels are used to choose at most three atoms, within 5.5 Å of the defect. On that structure, r²SCAN, the screened hybrid HSE06 and the GGA PBEsol give each one's binding energy as the difference of two total energies (ΔSCF), without and with a whole core hole. Its electron leaves the cell, the valence electrons relax, and the atoms and the other core electrons are held. The hole has no spin, and there is no spin–orbit coupling. Such an energy holds a constant of the PAW file, so only its shift is given, from a reference in the same supercell. Our own code aligns each cell with the perfect one by its far atoms' core levels, and takes out the potential of a charged defect's images, as Kumagai and Oba's point charges (Phys. Rev. B 89, 195205) in the crystal's calculated static permittivity. Bader charges are from critic2, with the smooth valence density summed in the whole density's basins, so they can differ from all-electron ones. The warm-ups start from neutral atoms' density, which in a charged cell draws a harmless warning from VASP's mixer (BRMIX).", "definitions": "A positive shift is to a higher binding energy. It's that between two peaks of one sample, with one Fermi level, in the limit of few defects. A defect that moves the Fermi level also moves all the peaks together, which isn't counted. A charged defect's own potential is counted, with no screening by free carriers or by a nearby defect of the other sign. The initial-state part is from the Kohn–Sham core level in the ground state, and the screening part is the rest, which is negative where the electrons screen the hole better than at the reference. The final state is the one that an SCF with a closed shell reached, and there are no satellites, widths or intensities. Few atoms lie beside a dilute defect, so a shift doesn't show that its peak could be seen. A small v is a vacancy.", "lab_check": "This method missed its lab check, whose mark was a mean miss of 25%. On 36 shifts of a host's atom with one or two known bonds changed, r²SCAN's mean miss was 0.63 eV, or 56% of the measured shifts' mean size (59% in HSE06 and 52% in PBEsol). Of the 34 that were measured at 0.3 eV or more, it gave 33 the right sign and 1 almost no shift, but it gave the smaller shift of Si–H in silicon the wrong sign. All are lines of O, C, Si, Ge or As, so no metal's line was checked, and none was measured at a lone defect in a bulk crystal. They are of the same bond at a surface, at an interface or in a film, where its strain, screening and charge differ. Our shift was too large in 13 of the 14 where our defect was charged (mostly O–H), and too small in 15 of the 22 where it was neutral. On 6 shifts between two forms of a guest, mostly in heavily doped or implanted samples, r²SCAN's mean miss was 2.55 eV (89%), with every sign right. Most of that miss is from two shifts in SiO₂ between forms of opposite charge, which it made about 2.5 times too large.", "known_error": "In our tests in r²SCAN, a cell about twice as large moved 35 shifts at 16 charged defects by a mean 0.02 eV (1.5% of their mean size) and at most 0.08, and 12 shifts at 6 neutral ones by a mean 0.04 eV (6%) and at most 0.15, at a deep defect in silicon. A cutoff of 600 eV with harder PAW files for the light elements moved 20 shifts by a mean 0.01 eV (0.7%). Like atoms' core levels in the perfect cells differ by up to 0.04 eV, and mostly by under 0.01, so a shift of under 0.1 eV means little. Searching 61 defects again, with three times the random moves, found a lower state at 7 of their 183 stable charges (4%).", "notes": ["In our test on one pair of gas molecules, the frozen core of this PAW file for Ta made the Ta 4f shift 16% larger than all-electron ΔSCF's in PySCF."], "lines": [{"line": "Sc 2p", "atom": "Sc1", "which": "the defect's own Sc", "neighbours_in_r²SCAN": "7 O at 2.06 to 2.39 Å", "Bader_charge_in_r²SCAN_e": 2.12, "against": "the line of Sc_Zr(-1) in the same crystal", "shift_eV": {"r²SCAN": 0.25, "HSE06": 0.26, "PBEsol": 0.24}, "agreement_between_methods": "The three methods agree on the sign. They span 0.02 eV, or 8% of their mean size.", "parts_in_r²SCAN_eV": {"initial_state": 0.24, "screening": 0.01}, "alignment_and_images_included_in_r²SCAN_eV": 0.09, "reference_sites_in_r²SCAN": [{"neighbours": "7 O at 2.07 to 2.33 Å", "Bader_charge_e": 2.11}], "shift_in_r²SCAN_in_a_cell_of_288_sites_eV": 0.24}, {"line": "Ta 4f", "atom": "Ta2", "which": "the defect's own Ta", "neighbours_in_r²SCAN": "7 O at 1.94 to 2.24 Å", "Bader_charge_in_r²SCAN_e": 2.93, "against": "the line of Ta_Zr(+1) in the same crystal", "shift_eV": {"r²SCAN": -0.24, "HSE06": -0.25, "PBEsol": -0.23}, "agreement_between_methods": "The three methods agree on the sign. They span 0.02 eV, or 8% of their mean size.", "parts_in_r²SCAN_eV": {"initial_state": -0.24, "screening": 0.0}, "alignment_and_images_included_in_r²SCAN_eV": -0.23, "reference_sites_in_r²SCAN": [{"neighbours": "7 O at 1.94 to 2.22 Å", "Bader_charge_e": 2.94}], "shift_in_r²SCAN_in_a_cell_of_288_sites_eV": -0.23}, {"line": "O 1s", "atom": "O6", "which": "the O whose bonds the defect changes most, or one of several such, which is on or near a site of its own, 2.0 Å from the nearest part of the defect", "neighbours_in_r²SCAN": "1 Ta at 2.04 Å, 2 Zr at 2.16 to 2.27 Å and 1 Sc at 2.39 Å", "Bader_charge_in_r²SCAN_e": -1.31, "against": "the line of O on the same kind of site in the perfect crystal", "shift_eV": {"r²SCAN": 0.05, "HSE06": 0.05, "PBEsol": 0.04}, "shift_from_the_mean_line_of_all_its_sites_eV": {"r²SCAN": 0.27, "HSE06": 0.3, "PBEsol": 0.26}, "agreement_between_methods": "The three methods agree that it's within 0.1 eV of zero. They span 0.01 eV.", "parts_in_r²SCAN_eV": {"initial_state": 0.09, "screening": -0.04}, "alignment_and_images_included_in_r²SCAN_eV": -0.14, "reference_sites_in_r²SCAN": [{"is_this_atom's": true, "share": 0.5, "neighbours": "4 Zr at 2.15 to 2.27 Å", "Bader_charge_e": -1.36, "shift_from_the_mean_eV": 0.22}, {"share": 0.5, "neighbours": "3 Zr at 2.05 to 2.16 Å", "Bader_charge_e": -1.3, "shift_from_the_mean_eV": -0.22}], "shift_in_r²SCAN_in_a_cell_of_288_sites_eV": 0.05}], "structure_in_r²SCAN": {"shape": "One Sc lies on a 7-fold site of Zr, with 7 O at 2.06 to 2.39 Å. One Ta lies on a 7-fold site of Zr, with 7 O at 1.94 to 2.24 Å. Those two atoms are 3.44 Å apart.", "largest_force_eV_per_Å": 0.03, "triplet_above_the_closed_shell_at_this_structure_and_k_point_eV": 4.18, "nearest_and_most_shifted_atoms": {"columns": "atom, x, y and z (Å from the defect's middle), Bader charge (e), and initial-state shift (eV; O 1s, Sc 2p, Ta 4f and Zr 3d) from its own site in the perfect crystal, or for one of the defect's own atoms from its reference", "rows": ["Sc1 0.210 1.080 -1.319 +2.12 +0.24", "Ta2 -0.210 -1.080 1.319 +2.93 -0.24", "O3 -1.376 0.297 2.039 -1.25 +0.52", "O4 -1.826 -2.215 1.070 -1.26 +0.31", "O5 -0.926 -0.485 -0.484 -1.26 +0.05", "O6 1.337 -0.078 0.445 -1.31 +0.09", "O7 -1.510 2.172 -1.603 -1.29 -0.24", "O8 0.425 -2.532 2.665 -1.33 +0.24", "O9 -0.569 0.344 -3.181 -1.29 -0.18", "O10 0.922 2.528 0.130 -1.36 -0.22", "O11 1.814 -0.069 -2.271 -1.36 -0.25", "O12 0.893 -0.086 2.958 -1.33 +0.19", "O13 0.850 -2.649 0.120 -1.34 +0.06", "O14 1.341 2.633 -2.524 -1.35 -0.16", "Zr15 -2.236 1.491 -3.482 +2.66 -0.10", "Zr16 -2.657 -1.546 -0.868 +2.66 +0.06"]}, "references": {"Sc_Zr(-1)": "One Sc lies on a 7-fold site of Zr, with 7 O at 2.07 to 2.33 Å.", "Ta_Zr(+1)": "One Ta lies on a 7-fold site of Zr, with 7 O at 1.94 to 2.22 Å."}, "primitive_cell_Å": ["5.1534 0.0000 -0.0098", "0.0000 5.2249 0.0000", "-0.8617 0.0000 5.2606"], "supercell_matrix": [[-1, -2, -1], [1, -2, 1], [-2, 1, 1]], "nearest_image_Å": 12.5}, "run_times": ["r²SCAN relaxation in VASP, with core levels and a triplet's single point, 3 runs (144 atoms): 731 to 1,235 s each on 16 vCPUs (AMD EPYC, Intel Xeon).", "r²SCAN relaxation of the perfect cell in VASP, with core levels and Bader charges (144 atoms): 405 s on 16 vCPUs (AMD EPYC).", "r²SCAN single point in VASP, and its Bader charges in critic2, 4 runs (144 atoms): 187 to 333 s each on 16 vCPUs (AMD EPYC, Intel Xeon).", "r²SCAN single points without a core hole and with each, in VASP, from a semilocal warm-up, 4 runs (144 atoms): 319 to 1,782 s each on 16 vCPUs (AMD EPYC, Intel Xeon).", "HSE06 single point without a core hole, in VASP, from a semilocal warm-up, 4 runs (144 atoms): 1,105 to 1,444 s each on 16 vCPUs (AMD EPYC).", "HSE06 single point with a core hole, in VASP, from a semilocal warm-up, 7 runs (144 atoms): 1,039 to 1,692 s each on 16 vCPUs (AMD EPYC, Intel Xeon).", "PBEsol single points without a core hole and with each, in VASP, from a semilocal warm-up, 4 runs (144 atoms): 239 to 620 s each on 16 vCPUs (AMD EPYC, Intel Xeon).", "PBEsol single point without a core hole, in VASP, from a semilocal warm-up (144 atoms): 140 s on 16 vCPUs (AMD EPYC).", "r²SCAN relaxation in VASP, with core levels and a triplet's single point, 3 runs (288 atoms): 3,669 to 6,251 s each on 32 vCPUs (AMD EPYC, Intel Xeon).", "r²SCAN relaxation of the perfect cell in VASP, with core levels (288 atoms): 1,316 s on 32 vCPUs (AMD EPYC).", "r²SCAN single points without a core hole and with each, in VASP, from a semilocal warm-up, 4 runs (288 atoms): 1,079 to 7,767 s each on 32 vCPUs (AMD EPYC, Intel Xeon)."]}